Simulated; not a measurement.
{"material": "amorphous Zn₆₃In₂₄Ga₁₃ oxide", "nominal_atomic_percent": {"Ga": 5.95, "In": 10.98, "O": 54.23, "Zn": 28.83}, "how_its_cells_were_made": "The learned potential PET-MAD-S 1.6 cooled 6 melts of about 98 atoms (starting temperature 2700 to 3500 K) at 59 to 76 K/ps, with its pressure corrected to DFT's, to 45% of their starting temperature, and then to 300 K in a few ps. VASP, in r²SCAN+rVV10 without spin, then relaxed each glass's atoms and volume at 0 K. Springs kept the hot anions from pairing. So fast a quench leaves more disorder than a real glass has, and the composition may really crystallise or unmix.", "cell": "Number 2 of 6. One cell's values scatter about the glass's.", "atoms_in_the_cell": {"Ga": 6, "In": 12, "O": 56, "Zn": 29}, "structure": {"method": "A learned potential's quench, last relaxed in r²SCAN+rVV10 by our DFT code.", "cubic_cell_side_angstrom": 10.739, "positions_angstrom": {"Ga": [[10.41, 0.09, 6.49], [4.22, 5.99, 7.3], [0.66, 0.29, 0.74], [8.76, 8.32, 6.36], [8.5, 5.31, 5.16], [1.63, 0.71, 4.03]], "In": [[5.09, 4.34, 9.91], [1.74, 5.13, 9.76], [6.1, 7.36, 0.64], [7.72, 4.38, 2.34], [2.58, 3.29, 2.65], [1.47, 7.84, 7.76], [10.33, 5.11, 7.38], [0.02, 5.43, 2.16], [5.32, 8.91, 7.9], [6.05, 7.05, 4.44], [0.79, 8.19, 4.58], [2.37, 3.24, 7.12]], "O": [[0.69, 3.76, 8.51], [5.98, 2.14, 5.7], [3.43, 0.41, 10.05], [8.6, 10.44, 6.58], [6.6, 0.88, 0.67], [0.73, 0.92, 7.7], [2.72, 6.24, 8.34], [8.68, 1.82, 8.85], [9.46, 4.21, 0.98], [5.53, 5.84, 8.55], [4.9, 7.42, 6.36], [5.1, 10.1, 5.97], [7.76, 8.31, 4.74], [1.0, 9.5, 10.58], [10.02, 7.19, 1.19], [9.02, 3.73, 6.04], [9.01, 5.77, 3.45], [6.49, 6.17, 2.48], [8.93, 9.61, 9.9], [3.02, 9.13, 8.21], [2.72, 8.32, 1.47], [7.43, 8.21, 7.62], [0.84, 1.97, 0.0], [9.49, 6.57, 6.12], [5.06, 8.74, 10.12], [3.48, 1.51, 7.04], [2.27, 9.78, 4.51], [3.98, 2.92, 1.17], [4.75, 8.37, 3.56], [6.82, 3.91, 0.4], [7.29, 8.81, 1.75], [5.96, 3.32, 3.17], [6.16, 2.95, 8.64], [10.67, 8.94, 6.47], [6.68, 5.3, 5.34], [6.15, 0.04, 8.47], [7.53, 0.23, 3.81], [7.75, 6.75, 10.27], [0.57, 3.41, 2.97], [9.69, 0.6, 1.53], [4.52, 5.9, 0.59], [2.79, 2.08, 4.41], [1.0, 4.28, 5.83], [0.1, 6.7, 8.91], [10.67, 0.94, 4.8], [4.69, 0.35, 3.06], [8.77, 2.85, 3.38], [3.23, 3.61, 9.22], [1.3, 6.56, 3.38], [1.79, 5.09, 1.03], [3.81, 4.57, 6.18], [1.81, 0.49, 2.21], [10.28, 9.03, 3.18], [8.49, 4.88, 8.4], [3.54, 5.04, 3.4], [2.2, 7.31, 5.84]], "Zn": [[9.39, 0.02, 3.41], [8.72, 7.77, 2.73], [7.27, 2.22, 10.15], [10.56, 2.07, 9.08], [2.81, 2.17, 10.5], [7.83, 3.2, 7.59], [0.74, 8.39, 1.47], [5.03, 4.78, 2.13], [5.29, 3.9, 5.08], [3.33, 9.74, 2.62], [3.75, 8.71, 5.32], [8.14, 10.29, 0.74], [6.13, 9.79, 2.96], [2.96, 6.47, 1.98], [10.02, 2.5, 1.72], [5.36, 1.58, 7.56], [6.95, 10.19, 5.49], [8.11, 10.58, 8.52], [7.29, 2.09, 4.29], [9.47, 7.78, 10.1], [2.28, 5.52, 4.9], [2.56, 0.27, 8.2], [5.32, 10.73, 10.27], [8.43, 4.92, 10.3], [4.37, 1.0, 5.06], [5.39, 1.79, 1.97], [7.32, 6.45, 8.33], [10.4, 3.08, 4.71], [3.01, 9.14, 10.35]]}}, "density": {"method": "The volume that VASP's r²SCAN+rVV10 gave after the learned potential's quench.", "known_error": "It was 4% from the measured density (root mean square) in 45 oxide glasses and dense films.", "g_per_cm3": 6.15}, "thermal_conductivity": {"method": "Calculated by the harmonic theory of Allen and Feldman, in r²SCAN+rVV10 without spin, by our plane-wave PAW DFT code. That relaxed the cell's atoms again at its volume, to 0.003 eV/Å, and found its force constants by perturbation theory, at 500 eV and Γ. They were interpolated to 4×4×4 wavevectors, with the long-ranged forces of the Born charges. A mode's diffusivity sums its couplings to the others by the heat flux, and we gave that sum's delta function a Gaussian's standard deviation of 0.92 meV, which is four spacings of the lower half of the modes. The modes have Bose–Einstein statistics, and the structure is frozen at every temperature. Anharmonicity, the long free paths of sound waves, any electrons' heat and a film's interfaces are left out.", "known_error": "It usually reads low, and it failed its check on films. For about 55 bulk oxide glasses at room temperature, it gave a median 0.8 of the measured value, and 0.65 to 1.1 for eight in ten. About a quarter of those were measured as diffusivities, which we multiplied by our own heat capacities. For 19 oxide and nitride films the median was 0.8 too, but that range was 0.5 to 1.6, and it predicted the changes between one laboratory's films no better than assuming none. In–Zn and In–Ga–Zn oxides read 0.45 to 0.75, and no oxide of Hf or Zr could be checked. Other temperatures are nearly unchecked, and the cold values can be much lower still, as Si₃N₄'s was at 100 K.", "at_300_k_w_per_m_k": 0.82, "along_x_y_and_z_at_300_k_w_per_m_k": [0.899, 0.826, 0.733], "by_temperature_w_per_m_k": {"100 K": 0.482, "150 K": 0.622, "200 K": 0.715, "250 K": 0.777, "300 K": 0.82, "400 K": 0.87, "500 K": 0.897, "600 K": 0.913}}, "dielectric_response": {"method": "Perturbation theory in r²SCAN+rVV10 by our DFT code, on a shifted 2×2×2 mesh, with the ions' part from the harmonic modes at Γ. One soft mode can dominate that part in a cell.", "known_error": "These weren't themselves checked against measurements. In 356 oxide cells both constants were a median 2% above those of a method in VASP, whose static constant erred by about 25% against measured oxides. That one was 1.6 to 1.8 times too high for five of nine films with much La or Zr, and only 0.4 to 0.6 of the four highest measured constants, those of Nb₂O₅, SrTa₂O₆, LaLuO₃ and a bismuth borate.", "electronic_dielectric_constant": 4.41, "static_dielectric_constant": 13.7, "mean_born_charges_e": {"Ga": 2.85, "In": 3.21, "O": -2.1, "Zn": 2.15}}, "run_times": ["r²SCAN+rVV10 relaxation, perturbation theory with a field and Allen–Feldman sums in our DFT code (103 atoms): 775 s on 16 vCPUs (AMD EPYC)."]}